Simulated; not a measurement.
{"formula": "YOF", "space_group": "P4/nmm", "property": "point defect", "of": {"defect": "O on F's site"}, "method": {"name": "DD-RSH-CAM supercell at one k-point, with the atoms held where r²SCAN left them after a search in PBEsol, and corrected for its size", "program": "VASP 6.6.1, with our DFT code for the band gap and the permittivities, and pydefect 0.10.1 for the correction", "known_error": "This sort of defect wasn't checked systematically, but donors' levels deeper than 0.1 eV were 0.4 eV from measured ones on average, and anion vacancies' 0.2 eV."}, "notes": ["Charges from +1 to −1 were calculated, in a supercell of 60 atoms whose images lie 10.2 Å apart. There, at one mean-value k-point, away from Γ, VASP relaxed eight defect structures with PBEsol, and then, with r²SCAN, the best at each charge that the defect held. A relaxation stops, often at its first step in the second functional, once it is predicted to gain under 4 meV more in the first or 8 meV in the second, and that gain is counted. One that runs out of steps may have up to 50 meV left. The size correction (after Kumagai and Oba) uses a static permittivity of 9.2 to 15.8 by axis.", "Only the nearest neighbours are listed, so longer bonds may be left out.", "The remaining notes are on the crystal's structure and ground state.", "A real form can lie above another if it is made at high pressure or temperature. DFT can also misrank two forms, as r²SCAN puts rutile above anatase, and hcp Co above bcc.", "The gap in r²SCAN is typically 20 to 30% too narrow, by our tests."], "caution": "Some of these results are doubtful; see the notes after them.", "structure": {"origin_choice": 2, "cell": {"a": 3.833, "c": 5.45}, "sites": [["Y", "2c", 0.25, 0.25, 0.2113], ["O", "2a", 0.75, 0.25, 0], ["F", "2b", 0.75, 0.25, 0.5]], "relaxed_in": "r²SCAN", "starting_structure": "a calculated one from the Materials Project"}, "values": {"host_band_gap_eV": 8.41, "stable_charges": [1, 0, -1], "further_charges_may_be_stable": true, "transition_levels": [{"charges": "+1/0", "above_valence_band_eV": 0.23, "below_conduction_band_eV": 8.18}, {"charges": "0/-1", "above_valence_band_eV": 2.35, "below_conduction_band_eV": 6.06}]}, "ground_state": {"method": "r²SCAN", "program": "our DFT code", "energy_above_hull_meV_per_atom": 17, "magnetic_order": "none"}, "notes_on_the_results": {"notes": ["VASP then ran DD-RSH-CAM on three of the defect's structures and on the perfect cell, with the atoms held. Those are the states that were stable in r²SCAN or might become so, and the hybrid hasn't tested any other charge. The valence-band top is the perfect cell's highest level, moved by r²SCAN's step from its k-point to the true top, and the gap of 8.4 eV is DD-RSH-CAM's by our DFT code. DD-RSH-CAM's share of exact exchange falls from 100% at short range to 31% at long range, which is the inverse of the crystal's electronic permittivity, and is half way between at 0.3 Å.", "As the Fermi level rises through the gap, the defect's charge goes from +1 to 0, then −1. (+1/0) lies 0.23 eV above the valence-band top and 8.18 eV below the conduction-band bottom. (0/−1) lies 2.35 eV above the valence-band top and 6.06 eV below the conduction-band bottom.", "Counting from the valence-band top, the study from r²SCAN's energies, in HSE06's gap of 6.6 eV, has (0/−1) at 1.40 eV. That puts (0/−1) 5.24 eV below HSE06's conduction-band bottom. That study's energy at a charge of 0 isn't plain r²SCAN's, whose self-interaction tends to spread a carrier. The trapped hole's energy is taken from its orbital, as calculated in the same structure without that carrier.", "At a charge of −1, it has 4 Y at 2.34 Å, 2 O at 2.79 Å and 4 F at 2.83 Å, where F had 4 Y at 2.48 Å, 4 F at 2.71 Å and 2 O at 2.73 Å. At a charge of 0, with one unpaired electron and 80% of the atoms' spin on one O, it has 4 Y at 2.47 Å, 2 O at 2.61 to 2.64 Å and 4 F at 2.81 Å, where F had 4 Y at 2.48 Å, 4 F at 2.71 Å and 2 O at 2.73 Å. At a charge of +1, it has 1 F at 1.50 Å and 2 Y at 2.29 Å, where F had 4 Y at 2.48 Å, 4 F at 2.71 Å and 2 O at 2.73 Å, and lies 1.3 Å off the site, and one F atom has moved 0.8 Å towards the defect's site.", "At a charge of +1, DD-RSH-CAM leaves a force of 1.3 eV/Å, net of any in the perfect cell, on an atom, so that state might gain up to some tenths of an eV by relaxing. With self-interaction taken out, the study in r²SCAN traps a hole 1.40 eV from the valence-band top, at a charge of 0. Methods can differ by half an eV or more on such a carrier, even on one structure.", "No starting structure put a second hole into the first one's distortion, so a state with two may lie lower than any here, which would deepen its level or add one.", "In the study in r²SCAN, the last hole at a charge of +1 is bound hardly more deeply, if at all, than one that traps itself in the perfect crystal, which gains 0.90 eV with its self-interaction avoided. So it may belong or pass to the host, and that charge may not be stable. In our tests on nine oxides of Zn, Cd or main-group metals, DD-RSH-CAM's gap was always wider than the measured one, by 0.7 eV on average. So this gap may be too wide, and levels may lie nearer one edge or both than is given.", "The remaining notes are on the crystal's structure and ground state.", "The crystal lies 17 meV per atom above another structure of this formula, a measured one (COD 2106385) in space group R-3m."]}, "run_times": {"this_property": ["Our DFT code, r²SCAN DFPT permittivity and Born charges with their ground state (6 atoms, 108 k-points, 108-point k-mesh for the density and further k-points of its own for the field's response): 9 s on 4 vCPUs (AMD EPYC).", "Our DFT code, RPA@r²SCAN dielectric matrix at one q-point with its ground state (6 atoms, 4 k-points, 719 empty bands, 150 eV screening cutoff): 6 s on 4 vCPUs (AMD EPYC).", "Our DFT code, DD-RSH-CAM single point (6 atoms, 64 k-points): 9 s on 16 vCPUs (AMD EPYC).", "Our DFT code, DD-RSH-CAM's screened stand-in single point with band energies (6 atoms, 64 k-points, bands at 4 k-points): 18 s on 16 vCPUs (AMD EPYC).", "Our DFT code, r²SCAN single point (6 atoms, 108 k-points): 4 s on 4 vCPUs (AMD EPYC).", "Our DFT code, HSE06 single point with band energies (6 atoms, 64 k-points, bands at 4 k-points): 15 s on 16 vCPUs (AMD EPYC).", "Our DFT code, r²SCAN single point with band energies (6 atoms, 216 k-points, bands at 4 k-points): 5 s on 4 vCPUs (AMD EPYC).", "Our DFT code, r²SCAN DFPT Γ-point phonons, permittivity and Born charges with their ground state (6 atoms, 108 k-points, 108-point k-mesh for the density and further k-points of its own for the field's response): 17 s on 4 vCPUs (AMD EPYC).", "pydefect, finite-size charge corrections, 15 runs: 2 to 3 s each on 4 vCPUs, summing to 31 s.", "Its runs, timed or not, include those on the perfect crystal, and the semilocal search for the defect's structures."]}}